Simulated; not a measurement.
{"formula": "AcOs2Si2", "space_group": "I4/mmm", "property": "optical response and colour of a metal", "method": {"name": "r²SCAN", "program": "dft", "known_error": "In our tests on 21 metals, its reflectance near 633 nm missed the measured one by 4 percentage points in the median, but by 19 to 28 in copper, TiN and AuAl₂, and in an earlier test by 38 in VN."}, "notes": ["The spectrum is that of independent particles, without local fields or spin–orbit coupling. The free electrons' damping isn't calculated, but taken as 0.1 eV. The transitions between bands are smeared by 0.1 eV, and their lifetimes, which would smooth peaks and dips, are left out.", "A reflectance is a flat surface's at normal incidence, and the colour is that of its mirror reflection in daylight. They and ε are means over polarisations. The film is free-standing and has that mean ε, and the sunlight is AM1.5G. The sphere is far smaller than the wavelength, and a value for a range is a mean over photon energy. The dip is the lowest clear local minimum from 390 to 750 nm, and its place is only rough.", "The lowest plasmon is taken as the first energy at which ε₁ rises through zero with an ε₂ under 2, or under 5 if that zero is sharp. The strongest peak of energy loss can lie far higher. Over 8 eV ε₁ often grazes zero, so the plasmon can be many eV wide, and another zero could have counted. Its energy hasn't been tested against measurement."], "structure": {"cell": {"a": 4.27, "c": 10.436}, "sites": [["Ac", "2a", 0, 0, 0], ["Os", "4d", 0, 0.5, 0.25], ["Si", "4e", 0, 0, 0.3535]], "relaxed_in": "r²SCAN", "starting_structure": "a calculated one from the Alexandria database"}, "values": {"unscreened_plasma_energy_of_free_electrons_eV": 4.02, "least_unscreened_plasma_energy_over_polarisations_eV": 3.24, "polarisation_of_plasmon_and_onset": "along c", "lowest_plasmon_eV": 15.36, "interband_onset_eV": null, "reflectance_percent": {"450 nm": 39, "550 nm": 38, "633 nm": 35, "650 nm": 35}, "permittivity_at_633_nm": {"ε1": 5.5, "ε2": 9.3}, "dip_in_reflectance": {"wavelength_nm": 620, "reflectance_percent": 35}, "interband_ε2": {"0.5 eV": 14, "0.75 eV": 26, "1 eV": 27, "1.25 eV": 17, "1.5 eV": 9.9, "2 eV": 9.0, "3 eV": 10, "5 eV": 9.8}, "colour_CIELAB": {"L*": 68, "a*": -3, "b*": -2, "C*": 3}, "sunlight_absorbed_by_an_opaque_piece_percent": 53, "daylight_through_a_10_nm_film_percent": 39, "width_of_hyperbolic_range_eV": 0.0, "absorption_of_a_small_sphere_in_water_um2_per_um3": {"400 to 700 nm": 14, "700 to 1350 nm": 9.0}, "mean_interband_ε2_from_800_to_2500_nm": 20}, "ground_state": {"method": "r²SCAN", "program": "dft", "energy_above_hull_meV_per_atom": 0, "magnetic_order": "none"}, "notes_on_the_results": {"notes": ["The free electrons' plasma energy is 4.02 eV (3.2 across c and 5.2 along c). The plasmon is given for light polarised along c, where the crystal conducts best. That polarisation's ε₁ first rises through zero at 1.70 eV, but with an ε₂ of 7.9 that is too damped to count as a plasmon. The lowest zero that is sharp, or has little loss, is the plasmon at 15.36 eV.", "Up to 8 eV, the mean ε₂ of the transitions between bands has local peaks of 28 at 0.9 eV, 12 at 2.8 eV and 13 at 5.4 eV. For light polarised along c, the ε₂ of the transitions between bands is already over 1 at 0.3 eV, the lowest energy that is looked at, so no onset is given. A clear window, in which it stays under 1 just above the plasmon, is looked for only where the plasmon lies under 5 eV.", "Between 0.5 and 5 eV, a small sphere of it in water absorbs with its most prominent peak at 1.52 eV, where its cross-section for each volume is 15 μm² per μm³ and ε is −3.6 + 7.0i for the polarisation that absorbs most. By 5 eV that cross-section has risen further, to 32. The sphere's plasmon needs ε₁ near −3.5 and a small ε₂.", "From 0.58 eV to 1.15 eV, ε₁ is negative for one polarisation and positive for another, and that is the widest of several such stretches. But to count as hyperbolic it has to be larger in size than ε₂ in both, and no such range is 0.05 eV wide. Within that stretch it comes nearest at 0.78 eV, where ε is 11 + 26i across c and −25 + 38i along c."]}, "run_times": {"this_property": ["r²SCAN single point with independent-particle optics (5 atoms, 600 k-points, 51 empty bands, k·p interpolation between the k-points): 3.1 min on 4 vCPUs (AMD EPYC)."]}}